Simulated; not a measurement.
{"formula": "Co2MnSn", "space_group": "Fm-3m", "property": "an error bar on a formation energy", "method": {"name": "BEEF-vdW's ensemble, starting from the crystal as relaxed in r²SCAN", "program": "VASP 6.6.1", "settings": {"compare": "elements"}, "run_in": "BEEF-vdW", "as_run": ["Energies in BEEF-vdW, by VASP. Each spread is one standard deviation over its ensemble of functionals, with the structures and densities held.", "The crystal was relaxed again in BEEF-vdW, from its ground state's magnetic order, and its volume grew by 3.4%."], "by_quantity": ["formation energy: BEEF-vdW, with its ensemble's spread"], "in_general": "The crystal, its elements and competing phases are relaxed in BEEF-vdW, which has an ensemble of variants (Wellendorff et al., 2012). All variants are GGAs with the same dispersion, so their spread misses shared errors. Of our 124 nonmagnetic compounds, 65% had a measured enthalpy within one spread. BEEF-vdW's formation enthalpies averaged 0.18 eV per atom too shallow for insulators, 0.12 for carbides, nitrides and borides, and about right for intermetallics. VASP gives the energies, their parts, forces and stresses, and ASE makes the ensemble's members from the parts. Our own scripts step the structures to their minima, take differences between phases, and work out the members' spread and shares."}, "notes": ["Energies in BEEF-vdW, by VASP. Each spread is one standard deviation over its ensemble of functionals, with the structures and densities held.", "It wasn't set against any competing phase.", "All the ensemble's functionals are GGAs, so its spread leaves out what a U or exact exchange would do to d or f electrons with moments. Our 124 test compounds had no moments."], "structure": {"cell": {"a": 5.951}, "sites": [["Co", "8c", 0.25, 0.25, 0.25], ["Mn", "4a", 0, 0, 0], ["Sn", "4b", 0.5, 0.5, 0.5]], "relaxed_in": "r²SCAN", "starting_structure": "a measured one from the Crystallography Open Database"}, "values": {"formation_energy_in_BEEF-vdW_in_eV_per_atom": -0.115, "spread_of_the_formation_energy_over_BEEF-vdW's_ensemble_in_eV_per_atom": 0.123}, "notes_on_the_results": {"notes": ["The crystal was relaxed again in BEEF-vdW, from its ground state's magnetic order, and its volume grew by 3.4%.", "Formation energy: −0.115 eV per atom, with a spread of 0.123, from ferromagnetic hcp Co (space group P6_3/mmc), α-Mn (space group I-43m, taken as ferrimagnetic, unlike the real metal) and grey Sn (space group Fd-3m)."], "on_the_method": {"uncertainty_of_the_calculation": {"formation energy": "0.12 eV per atom"}}}, "run_times": {"this_calculation": ["VASP, BEEF-vdW single point (4 atoms, 5×5×5 k-mesh, spin-polarised, light settings): 16 s on 16 vCPUs (Intel Xeon).", "The learned potential PET-OMat, finite-difference Hessian to precondition DFT's relaxation, 2 runs (4 atoms): 12 to 13 s each on 4 vCPUs (AMD EPYC).", "VASP, BEEF-vdW relaxation, 2 runs (4 atoms, spin-polarised, 3 steps): 82 s (7×7×7 k-mesh) and 3.1 min (2,000 k-points) on 16 vCPUs.", "VASP, BEEF-vdW single point with its error ensemble, 3 runs: from 30 s (2 atoms, 11×11×11 k-mesh) to 81 s (4 atoms, 2,000 k-points, spin-polarised) on 16 vCPUs, summing to 2.9 min.", "VASP, BEEF-vdW single point with its error ensemble (29 atoms, 6×6×6 k-mesh, spin-polarised): 30 min on 32 vCPUs (AMD EPYC).", "Together these used 18 vCPU-hours."]}}